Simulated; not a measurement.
{"formula": "Hf2V3Si4", "space_group": "P2_1/c", "property": "plasma frequency and Fermi velocity", "method": {"name": "r²SCAN", "program": "The DFT code and BoltzTraP2 26.3.1", "known_error": "In our tests on 28 metals, its plasma frequencies missed the measured ones by 13% in the median and were mostly too high, most of all in the magnets Fe and FeSn, at 1.7 and 2.6 times the measured."}, "notes": ["BoltzTraP2 interpolated the bands from 1661 irreducible k-points. The sums over the Fermi surface are at 300 K, without spin–orbit coupling. The plasma frequency is Drude's, unscreened. All electrons are taken to have one mean free path λ, which isn't calculated. Correlations that make electrons heavier are left out."], "structure": {"cell": {"a": 6.573, "b": 6.565, "c": 6.452, "beta": 109.58}, "sites": [["Hf", "4e", 0.3105, 0.1704, 0.4405], ["V", "2a", 0, 0, 0], ["V", "4e", 0.2476, 0.6714, 0.2527], ["Si", "4e", 0.0014, 0.1285, 0.6311], ["Si", "4e", 0.4192, 0.541, 0.6407]], "relaxed_in": "r²SCAN", "starting_structure": "a calculated one from the Alexandria database"}, "values": {"plasma_frequency_eV": 2.8, "rms_fermi_velocity_1e5_m_per_s": 3.06, "resistivity_times_mean_free_path_1e-16_ohm_m2": 20.3, "lowest_plasma_frequency_eV": 2.58, "highest_plasma_frequency_eV": 3.01, "resistivity_times_mean_free_path_along_best_axis_1e-16_ohm_m2": 18.4, "resistivity_times_mean_free_path_along_worst_axis_1e-16_ohm_m2": 23.1}, "ground_state": {"method": "r²SCAN", "program": "dft", "energy_above_hull_meV_per_atom": 0, "magnetic_order": "none"}, "notes_on_the_results": {"notes": ["The plasma frequency is 3.01 eV along b, 2.79 at 2° from the normal to the ab plane and 2.58 at 2° from a, with a root mean square of 2.80. On their own k-mesh, these sums have 0.47 states per eV and atom at the Fermi level.", "The resistivity times λ is 18.4 × 10⁻¹⁶ Ω m² along b, 20.1 at 5° from the normal to the ab plane and 23.1 at 5° from a, with a harmonic mean of 20.3."]}, "run_times": {"this_property": ["r²SCAN single point with band energies, 8 runs (18 atoms, 180 k-points): from 15 s (bands at 234 k-points) to 56 s (bands at 831 k-points) on 16 vCPUs (AMD EPYC), summing to 5.2 min.", "BoltzTraP2, band interpolation and Boltzmann transport, 4 runs (18 atoms): from 3 s (7 bands, 90 irreducible k-points) to 12 s (8 bands, 1,661 irreducible k-points) on 4 vCPUs (AMD EPYC), summing to 24 s.", "Together these used 84 vCPU-minutes."]}}